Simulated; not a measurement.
{"film": "amorphous InGaZnO₄", "defect": "an oxygen vacancy", "method": "Plane-wave PAW DFT in VASP 6.6.1, with the potentials In_d, Ga_d_GW, Zn, O and H, at 450 eV, in a periodic amorphous cell of about 72 metal atoms, made self-consistent at the one k-point (¼, ¼, ¼). Each run begins with a rough one in PBEsol, which in a charged cell gives a BRMIX warning, as it starts from neutral atoms. Every run is a single point at a structure that r²SCAN relaxed in our DFT code, in a cell that a learned potential had quenched. A defect's structure is a minimum from a search about one site. It needn't be the lowest there, nor its charge the stable one. The cell has one defect for about 100 O, and a uniform background cancels any charge. Its O are matched to the perfect film's by the least movement, which also names any vacant site, and a distance from the defect is from the nearest of that site and its H. r²SCAN and LAK are meta-GGAs, and HSE06 is a screened hybrid. A hyperfine coupling, as ESR or ENDOR sees it, is between the cell's one unpaired electron and a nucleus, with the atoms at rest, scalar relativity and no spin–orbit coupling. It has an isotropic (Fermi contact) part and a dipolar one, and its principal values include both. The core's polarisation is included for O, and left out for the metals. The nuclear g-factors are 5.586 for ¹H, −0.758 for ¹⁷O, 1.231 for ¹¹⁵In, 1.344 for ⁶⁹Ga and 0.350 for ⁶⁷Zn, from PySCF's table. An atom's spin is that within its own sphere, so the atoms' spins add up to less than one, and H's small sphere holds only about 37% of a neutral H atom's. The spread is the share of the atoms over which the spin lies, by the participation ratio of their spins' sizes. The pattern's standard deviation is that in field of all the ESR lines together, resolved splittings included, from the couplings of all the cell's In, Ga and H, taken as those isotopes, over all directions, at a g of 2 and in a much greater field. It isn't one line's width, and where one nucleus gives most of it, ESR may see separate lines. In, Ga and Zn count as bonded to O within 2.65, 2.35 and 2.5 Å, and to H within 2.45, 2.2 and 2.25, and H to O within 1.3. Sites with no such form, which can be most of them, give no value. Two sites that lead to one form count once, and a quantity is over those that have it in all its methods.", "film's_making": "The film is modelled by 8 cubic, periodic and stoichiometric cells of 168 atoms, with no surface and no hydrogen of their own. A learned potential cooled each from a melt, at 10 K/ps from 1,900 to 700 K, at no pressure. r²SCAN relaxed the cells to zero pressure, though a cube keeps a shear stress of about 1 GPa, and aged them: it put a vacancy (neutral, and +2) or a proton at each O, or a hydride beside each metal atom, relaxed, undid that and relaxed again, and kept any form that was over 0.04 eV lower with no O–O or metal–metal bond. A wider search can still find lower ones. A sputtered or ALD film isn't made so, and its structure may differ.", "known_errors": "Such a form is almost never the stable one, and many sites have none. Of about 2,100, 99% lay over the mean of the two neighbouring charges in HSE06, and a neutral H atom by 1.7 to 3.2 eV. In eight small radicals in r²SCAN, each element's largest principal values were on average within 3% of those of PySCF with all electrons. In another, whose spin lies in a p orbital of O, r²SCAN's isotropic part there was 50% too large, and HSE06's 4%. At a Zn with spin in its d shell, the core's term that is left out can exceed the isotropic coupling. In six defects' cells in r²SCAN, four k-points moved the largest isotropic coupling by at most 3%, though in three the gap closed, so a larger cell, which wasn't tried, might not hold the electron so. LAK's and HSE06's values are at r²SCAN's structure, and would differ at their own. No second code has repeated a film.", "lab_check": "Against the largest principal values at ten nuclei, of interstitial Zn in ZnSe, H in CaF₂, muonium in MgO and the radicals ZnH, GaO and InO, HSE06's median miss was 5%, with eight within 30%, which passes our bars of 15% and three quarters. r²SCAN's was 5%, and LAK's 6%. But the only Ga and In among them, in GaO and InO, were 46 and 68% too small in HSE06, 30 and 44% in r²SCAN, and 10 and 12% in LAK. We found no measured coupling of a vacancy, or in a film.", "summary_of": "Hyperfine couplings", "density_g/cm³": 5.84, "cells": 8, "the standard deviation of the whole ESR pattern at charge +1, in mT": {"values": 53, "how_many_of_those_are_of_a_form_that": {"is shallow in r²SCAN, and may ionise in a larger cell": 28, "lies over another that a wider search found at its site": 5, "relaxes to another structure in HSE06, and ionises": 2}, "mean": {"r²SCAN": 182.2, "LAK": 182.8, "HSE06": 196.5}, "standard_deviation": {"r²SCAN": 138.3, "LAK": 142.0, "HSE06": 153.1}, "least": {"r²SCAN": 8.9, "LAK": 6.2, "HSE06": 7.0}, "most": {"LAK": 492.4, "HSE06": 538.2}}, "¹¹⁵In's isotropic coupling at the metal with the most spin at charge +1, in MHz": {"values": 24, "how_many_of_those_are_of_a_form_that": {"is shallow in r²SCAN, and may ionise in a larger cell": 15, "lies over another that a wider search found at its site": 2, "relaxes to another structure in HSE06, and ionises": 1}, "mean": {"r²SCAN": 2917, "LAK": 2943, "HSE06": 3191}, "standard_deviation": {"r²SCAN": 1030, "LAK": 1112, "HSE06": 1141}, "least": {"r²SCAN": 1057, "LAK": 945, "HSE06": 1150}, "most": {"LAK": 4790, "HSE06": 5236}, "mean_by_the_atom's_neighbours,_or_for_a_hydroxyl's_H_by_its_O's": {"4 O (16 values)": {"r²SCAN": 3242, "LAK": 3299, "HSE06": 3532}, "5 O (8 values)": {"r²SCAN": 2266, "LAK": 2230, "HSE06": 2509}}}, "⁶⁷Zn's isotropic coupling at the metal with the most spin at charge +1, in MHz": {"values": 4, "how_many_of_those_are_of_a_form_that": {"is shallow in r²SCAN, and may ionise in a larger cell": 2}, "mean": {"r²SCAN": 431, "LAK": 435, "HSE06": 444}, "standard_deviation": {"r²SCAN": 194, "LAK": 192, "HSE06": 209}, "least": {"r²SCAN": 310, "LAK": 315, "HSE06": 305}, "most": {"r²SCAN": 721, "LAK": 721, "HSE06": 755}}, "⁶⁹Ga's isotropic coupling at the metal with the most spin at charge +1, in MHz": {"values": 25, "how_many_of_those_are_of_a_form_that": {"is shallow in r²SCAN, and may ionise in a larger cell": 11, "lies over another that a wider search found at its site": 3, "relaxes to another structure in HSE06, and ionises": 1}, "mean": {"r²SCAN": 1702, "LAK": 1783, "HSE06": 1767}, "standard_deviation": {"r²SCAN": 739, "LAK": 796, "HSE06": 772}, "least": {"r²SCAN": 825, "LAK": 808, "HSE06": 809}, "most": {"r²SCAN": 4466, "LAK": 4725, "HSE06": 4657}}}